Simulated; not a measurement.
{"formula": "MnF3", "space_group": "C2/c", "property": "quasiparticle band gap", "method": {"name": "G₀W₀ from HSE06, without phonons or spin–orbit coupling, but for the values that name the coupling", "program": "VASP 6.6.1", "known_error": "In our tests on 15 magnetic insulators of 3d metals, G₀W₀ from HSE06 was within 0.45 eV of the measured gap, mostly an optical one, in five of divalent manganese, and 0.8 to 1.8 eV too wide in the others, but in one more, which r²SCAN leaves nearly without a gap, it was 1.1 eV too narrow."}, "notes": ["The d orbitals of Mn are filled as in the ground state, but neither HSE06 nor G₀W₀ has a U.", "Excitations within a partly filled d shell can absorb light far below this gap.", "VASP gives the quasiparticle levels, in the ground state's magnetic order, and our own scripts extrapolate them in k-points and basis and interpolate them between k-points.", "Coordinates of k are in the reciprocal axes of the conventional cell.", "The remaining notes are on the crystal's structure and ground state.", "r²SCAN+U can choose the wrong magnetic order, or give one to a crystal that really has none."], "caution": "Some of these results are doubtful; see the notes after them.", "values": {"band_gap_eV": 4.13, "gap_type": "direct, or nearly so", "valence_top_at": "zone-boundary point k = (1, 0, 0)", "conduction_bottom_at": "zone-boundary point k = (1, 0, 0)", "least_direct_gap_eV": 4.13, "numerical_error_eV": 0.14, "band_gap_with_spin_orbit_eV": 4.13, "band_gap_in_HSE06_eV": 2.38, "distance_between_the_two_spins'_valence_tops_eV": 3.19, "distance_between_the_two_spins'_conduction_bottoms_eV": 2.44, "quasiparticle_weight_at_valence_top": 0.76, "quasiparticle_weight_at_conduction_bottom": 0.76}, "structure": {"cell": {"a": 8.902, "b": 5.048, "c": 5.516, "beta": 125.25}, "sites": [["Mn", "4c", 0.25, 0.25, 0], ["F", "4e", 0, 0.6303, 0.25], ["F", "8f", 0.1929, 0.0376, 0.2604]], "relaxed_in": "r²SCAN+U (U = 1.7 eV on Mn)", "starting_structure": "a measured one from the Crystallography Open Database"}, "ground_state": {"method": "r²SCAN+U", "program": "our DFT code", "energy_above_hull_meV_per_atom": 0, "band_gap_eV": 0.73, "magnetic_order": "ferromagnetic"}, "notes_on_the_results": {"notes": ["Both edges belong to the majority spin.", "Other k-points, in another valley or along a flat band, lie so near an edge in energy that whether the gap is direct is too close to tell.", "The valence top of the majority spin lies 3.19 eV above the other spin's, and the conduction bottom of the majority spin lies 2.44 eV below the other spin's. The two bottoms lie 2.69 eV apart in r²SCAN+U and 2.41 eV apart in HSE06.", "By their charge within the atoms' spheres, the states at the top are 57% Mn d and 35% F p, and those at the bottom 76% Mn d and 14% F p. Those at the other spin's bottom are 86% Mn d. In these runs HSE06's own gap is 2.38 eV. The electrons' permittivity ε∞, in the RPA on HSE06's orbitals, is 2.5 on the finest mesh. The quasiparticles' weights Z are 0.76 at the top and 0.76 at the bottom.", "Convergence: meshes of 8 and 16 k-points, with the screening and the empty bands cut off at 100 eV, put the two edge states 4.28 eV apart. Extrapolating the mesh changes that by −0.04 eV, and extrapolating the basis by −0.11 eV. These steps are numerical, and only their sum is G₀W₀'s gap. The basis's effect was found by G₀W₀ from r²SCAN+U on a coarse mesh, with cutoffs of up to 400 eV, and carried to these states by a fit on their orbitals. The gap's numerical error is about ±0.14 eV, mostly from the basis. The error of the conduction bottoms' distance is about ±0.13 eV.", "With spin–orbit coupling and the spins along c, the gap is 4.13 eV and the two spins' conduction bottoms lie 2.43 eV apart. The shifts are those of like states in PBEsol+U, at the edges' k-points and others near them in energy. They are found in a fixed potential, so any reordering of the d orbitals is left out. Self-consistent r²SCAN+U was tried first, but didn't finish, or didn't reach this state or find its like levels.", "The remaining notes are on the crystal's structure and ground state.", "The gap depends on the magnetic order: on the k-points of the final runs in r²SCAN+U, an order with opposed spins at +7.9 meV per Mn has a gap about 1.0 eV wider than the given order's."]}, "run_times": {"this_property": ["Our DFT code, r²SCAN+U single point with band energies (8 atoms, 384 k-points, bands at 4 k-points, spin-polarised): 9 s on 16 vCPUs (AMD EPYC)."]}}